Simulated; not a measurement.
{"series": "A metal's adatom takes a ligand from the terrace and desorbs (the metal and its face: Ru on Ru(10-10); the atoms of that element that it already has: 1; its other ligands, which are O atoms: 1; the atoms of that element on the cell's terrace: 1)", "what_changes": "the element that it takes", "about": "These values are gathered from the members' own records, and the series may have further members that aren't given here. A pair of members is compared in the methods that have both. The methods disagree on it if two put it in opposite orders, each by more than any stated margin, and it's otherwise too close to tell if one is within that margin. Signs are counted likewise. A percentage is null where the mean size is within the margin. Agreement between methods doesn't show that they're right.", "quantities": [{"quantity": "the barrier to the ligand's uptake, from the lowest earlier minimum, in eV", "methods_and_checks": ["Plane-wave PAW DFT on slabs in the DFT code, with no zero-point terms. A learned potential proposed the structures, r²SCAN+rVV10 converged them, and any other method is a single point on those. This sort of step hasn't been checked against measurements. In a related check of 14 measured bonds of H, O, Cl and I atoms to metals, r²SCAN+rVV10 overbound by a mean 12% (28% in the four with a halogen), where RPBE erred by 5%. The methods' agreement is therefore also counted without them. Each member's path starts from just one arrangement. So a difference of several tenths of an eV, or as much as a barrier itself, may only reflect the side from which the ligand comes, or a missed path."], "members": [{"member": "F", "note": "Its own record lists a doubt.", "r²SCAN+rVV10": 0.66, "rev-vdW-DF2": 0.64, "RPBE": 0.59}, {"member": "Cl", "note": "Its own record lists a doubt.", "r²SCAN+rVV10": 0.45, "rev-vdW-DF2": 0.45, "RPBE": 0.43}], "agreement": {"margin": 0.03, "rev-vdW-DF2 against r²SCAN+rVV10": {"on_each_member's_sign": {"agree": 2, "disagree": 0}, "on_each_pair's_order": {"agree": 1, "disagree": 0}, "mean_difference": -0.01, "mean_absolute_difference_as_percent_of_the_mean_size": 1.8, "mean_absolute_difference_in_changes_between_members_as_percent_of_their_mean_size": 9.5}, "RPBE against r²SCAN+rVV10": {"on_each_member's_sign": {"agree": 2, "disagree": 0}, "on_each_pair's_order": {"agree": 1, "disagree": 0}, "mean_difference": -0.045, "mean_absolute_difference_as_percent_of_the_mean_size": 8.1, "mean_absolute_difference_in_changes_between_members_as_percent_of_their_mean_size": 23.8}}}, {"quantity": "the reaction energy of the ligand's uptake, to the lowest adsorbed product found, in eV", "methods_and_checks": ["Plane-wave PAW DFT on slabs in the DFT code, with no zero-point terms. A learned potential proposed the structures, r²SCAN+rVV10 converged them, and any other method is a single point on those. This sort of step hasn't been checked against measurements. In a related check of 14 measured bonds of H, O, Cl and I atoms to metals, r²SCAN+rVV10 overbound by a mean 12% (28% in the four with a halogen), where RPBE erred by 5%. The methods' agreement is therefore also counted without them."], "members": [{"member": "F", "note": "Its own record lists a doubt.", "r²SCAN+rVV10": 0.5, "rev-vdW-DF2": 0.45, "RPBE": 0.37}, {"member": "Cl", "note": "Its own record lists a doubt.", "r²SCAN+rVV10": 0.35, "rev-vdW-DF2": 0.37, "RPBE": 0.42}], "agreement": {"margin": 0.03, "rev-vdW-DF2 against r²SCAN+rVV10": {"on_each_member's_sign": {"agree": 2, "disagree": 0}, "on_each_pair's_order": {"agree": 1, "disagree": 0}, "mean_difference": -0.015, "mean_absolute_difference_as_percent_of_the_mean_size": 8.2, "mean_absolute_difference_in_changes_between_members_as_percent_of_their_mean_size": 46.7}, "RPBE against r²SCAN+rVV10": {"on_each_member's_sign": {"agree": 2, "disagree": 0}, "on_each_pair's_order": {"agree": 0, "disagree": 1}, "mean_difference": -0.03, "mean_absolute_difference_as_percent_of_the_mean_size": 23.5, "mean_absolute_difference_in_changes_between_members_as_percent_of_their_mean_size": 133.3}}}, {"quantity": "the desorption energy of the lowest adsorbed product found, in eV", "methods_and_checks": ["Plane-wave PAW DFT on slabs in the DFT code, with no zero-point terms. A learned potential proposed the structures, r²SCAN+rVV10 converged them, and any other method is a single point on those. This sort of step hasn't been checked against measurements. In a related check of 14 measured bonds of H, O, Cl and I atoms to metals, r²SCAN+rVV10 overbound by a mean 12% (28% in the four with a halogen), where RPBE erred by 5%. The methods' agreement is therefore also counted without them."], "members": [{"member": "F", "note": "Its own record lists a doubt.", "r²SCAN+rVV10": 5.59, "rev-vdW-DF2": 5.5, "RPBE": 4.12}, {"member": "Cl", "note": "Its own record lists a doubt.", "r²SCAN+rVV10": 6.92, "rev-vdW-DF2": 6.65, "RPBE": 4.83}], "agreement": {"margin": 0.03, "all methods but RPBE": {"on_each_member's_sign": {"agree": 2, "disagree": 0}, "on_each_pair's_order": {"agree": 1, "disagree": 0}}, "all methods": {"on_each_member's_sign": {"agree": 2, "disagree": 0}, "on_each_pair's_order": {"agree": 1, "disagree": 0}}, "rev-vdW-DF2 against r²SCAN+rVV10": {"on_each_member's_sign": {"agree": 2, "disagree": 0}, "on_each_pair's_order": {"agree": 1, "disagree": 0}, "mean_difference": -0.18, "mean_absolute_difference_as_percent_of_the_mean_size": 2.9, "mean_absolute_difference_in_changes_between_members_as_percent_of_their_mean_size": 13.5}, "RPBE against r²SCAN+rVV10": {"on_each_member's_sign": {"agree": 2, "disagree": 0}, "on_each_pair's_order": {"agree": 1, "disagree": 0}, "mean_difference": -1.78, "mean_absolute_difference_as_percent_of_the_mean_size": 28.5, "mean_absolute_difference_in_changes_between_members_as_percent_of_their_mean_size": 46.6}}}, {"quantity": "the reaction energy, to the product in the gas, in eV", "methods_and_checks": ["Plane-wave PAW DFT on slabs in the DFT code, with no zero-point terms. A learned potential proposed the structures, r²SCAN+rVV10 converged them, and any other method is a single point on those. This sort of step hasn't been checked against measurements. In a related check of 14 measured bonds of H, O, Cl and I atoms to metals, r²SCAN+rVV10 overbound by a mean 12% (28% in the four with a halogen), where RPBE erred by 5%. The methods' agreement is therefore also counted without them."], "members": [{"member": "F", "note": "Its own record lists a doubt.", "r²SCAN+rVV10": 6.09, "rev-vdW-DF2": 5.94, "RPBE": 4.48}, {"member": "Cl", "note": "Its own record lists a doubt.", "r²SCAN+rVV10": 7.27, "rev-vdW-DF2": 7.01, "RPBE": 5.25}], "agreement": {"margin": 0.03, "all methods but RPBE": {"on_each_member's_sign": {"agree": 2, "disagree": 0}, "on_each_pair's_order": {"agree": 1, "disagree": 0}}, "all methods": {"on_each_member's_sign": {"agree": 2, "disagree": 0}, "on_each_pair's_order": {"agree": 1, "disagree": 0}}, "rev-vdW-DF2 against r²SCAN+rVV10": {"on_each_member's_sign": {"agree": 2, "disagree": 0}, "on_each_pair's_order": {"agree": 1, "disagree": 0}, "mean_difference": -0.205, "mean_absolute_difference_as_percent_of_the_mean_size": 3.1, "mean_absolute_difference_in_changes_between_members_as_percent_of_their_mean_size": 9.3}, "RPBE against r²SCAN+rVV10": {"on_each_member's_sign": {"agree": 2, "disagree": 0}, "on_each_pair's_order": {"agree": 1, "disagree": 0}, "mean_difference": -1.81, "mean_absolute_difference_as_percent_of_the_mean_size": 27.2, "mean_absolute_difference_in_changes_between_members_as_percent_of_their_mean_size": 34.7}}}]}